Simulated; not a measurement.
{"formula": "Mg5Ga4Al4", "space_group": "I4/m", "property": "orbital make-up of the electronic states", "method": {"name": "r²SCAN, with Löwdin's projections of the states", "program": "our DFT code", "known_error": "In our tests on 61 crystals, our DFT code and VASP agreed within 0.05 eV on a centre and 1 point on a share nine times in ten, but another choice of orbitals often changes a share by 10 to 60% of itself, and typically moves a centre by 0.1 eV, or by 0.3 for an early metal's d and 0.7 for a metal's p."}, "notes": ["Our DFT code projects the states on free atoms' orbitals, made orthogonal by Löwdin's method, and our own script averages over energy, so counts and shares are approximate.", "A shell's centre is the mean energy of the middle 80% of its filled states, over all its element's atoms, and its marks are the means around their 10% and 90% points. Its count includes its share of the bonds, so a formally empty shell has one too.", "Energies are from the Fermi level, and states are counted down to −17 eV. A shell may have gaps between its marks, so its centre is a mean and needn't be a level. Weight in a distant band can pull a mark far out, and the centre too.", "Densities of states are of both spins, and are converged to about 5%, except beside narrow peaks and in dips. Those at the Fermi level are averaged over about 0.1 eV, so beside a steep edge they take in its tail.", "The rest of the states lies in shells that aren't named, such as most elements' outer s, or in no orbital, as between the atoms. Most metals' empty p shells aren't projected on, so their neighbours' counts and shares take in part of that weight."], "structure": {"cell": {"a": 11.032, "c": 3.995}, "sites": [["Mg", "2a", 0, 0, 0], ["Mg", "8h", 0.2963, 0.3707, 0], ["Ga", "8h", 0.062, 0.2452, 0], ["Al", "8h", 0.1014, 0.5825, 0]], "relaxed_in": "r²SCAN", "starting_structure": "a calculated one from the Alexandria database"}, "values": {"filled_shells": {"Ga 4s": {"electrons_per_atom": 1.4, "centre_eV": -6.21, "lower_mark_eV": -9.2, "upper_mark_eV": -1.7}, "Ga 4p": {"electrons_per_atom": 3.0, "centre_eV": -2.89, "lower_mark_eV": -6.3, "upper_mark_eV": -0.5}, "Al 3p": {"electrons_per_atom": 2.2, "centre_eV": -4.38, "lower_mark_eV": -8.8, "upper_mark_eV": -0.8}}, "states_at_the_fermi_level_per_eV_per_atom": 0.35, "mean_states_per_eV_per_atom_in_ranges_from_the_fermi_level": {"−1.5 to 0 eV": 0.35, "−0.3 to 0 eV": 0.38, "0 to 0.3 eV": 0.32, "0 to 1.5 eV": 0.32}, "shares_at_the_fermi_level_percent": {"Ga 4p": 49, "Al 3p": 21, "Ga 4s": 5, "the rest": 24}, "states_at_the_fermi_level_per_eV_per_atom_of_its_element": {"Ga 4s": 0.058, "Ga 4p": 0.56, "Al 3p": 0.24}}, "ground_state": {"method": "r²SCAN", "program": "our DFT code", "energy_above_hull_meV_per_atom": 28, "magnetic_order": "none"}, "notes_on_the_results": {"notes": ["Within 1.5 eV of the Fermi level the density of states, per eV and atom and averaged over about 0.1 eV, is highest (0.40) at −0.65 eV. Within 1.5 eV of the Fermi level it is lowest (0.28) at +0.70 eV."]}, "run_times": {"this_property": ["Our DFT code, r²SCAN single point with density of states (13 atoms, 10×10×10 k-mesh, 18×18×18 k-mesh for the density of states): 72 s on 16 vCPUs (AMD EPYC)."]}}